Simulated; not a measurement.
{"formula": "K2RhS2", "space_group": "Immm", "property": "refractive index and optical absorption", "method": {"name": "r²SCAN by independent particles, moved to HSE06's gap, without excitons, local fields, phonons or spin–orbit coupling", "program": "dft", "known_error": "We have no test on magnets, and in our tests on 54 other crystals with direct gaps over 1.2 eV, it missed the refractive index measured below the gap by 3% on average."}, "notes": ["The onsets share the error of HSE06's gap. In our one test on a magnet of a 4d or 5d metal HSE06's gap was about 2 eV wider than the measured one, and in 44 magnetic insulators of 3d metals it missed by 0.7 eV on average.", "The remaining notes are on the crystal's structure and ground state.", "r²SCAN can choose the wrong magnetic order, or give one to a crystal that really has none."], "caution": "Some of these results are doubtful; see the notes after them.", "values": {"refractive_index_at_long_wavelengths": 2.73, "electronic_permittivity": 8.19, "refractive_index_at_589_nm": 1.59, "refractive_index_at_589_nm_by_polarisation": {"along a": 0.34, "along b": 2.42, "along c": 2.0}, "birefringence_at_long_wavelengths": 1.936, "birefringence_at_589_nm": 2.09, "abbe_number": null, "onset_of_direct_absorption_at_1_per_μm_eV": 1.44, "onset_above_band_gap_eV": 0.08, "onset_of_direct_absorption_at_10_per_μm_eV": 1.58, "direct_absorption_at_589_nm_per_μm": null, "efficiency_of_an_ideal_solar_cell_0.5_μm_thick_by_direct_absorption_percent": 30.4}, "structure": {"cell": {"a": 3.606, "b": 7.151, "c": 9.35}, "sites": [["K", "4i", 0, 0, 0.3125], ["Rh", "2b", 0, 0.5, 0.5], ["S", "4g", 0, 0.2111, 0]], "relaxed_in": "r²SCAN", "starting_structure": "a calculated one from the Alexandria database"}, "ground_state": {"method": "r²SCAN", "program": "dft", "energy_above_hull_meV_per_atom": 30, "magnetic_order": "antiferromagnetic"}, "notes_on_the_results": {"notes": ["Every transition is moved up by 1.13 eV, which makes the least direct gap 1.42 eV, as in HSE06. The band gap in HSE06 is 1.36 eV, and without phonons nothing is absorbed between the two.", "The transition across r²SCAN's least direct gap is forbidden or nearly so: its Kane energy 2|p|²/m is under 0.01 eV. No transition at that point up to 3.0 eV higher has a mean Kane energy of 1 eV.", "Some polarisation reaches 1 per μm at 1.42 eV, and at 1.64 eV all of them do, a spread of 0.22 eV. By axis, it is first reached at 1.42 eV along a, 1.61 eV along b and 1.58 eV along c.", "Up to 8 eV, the mean ε₂, smoothed by 0.1 eV, has 6 peaks, of which the lowest in energy and the most prominent are 26 at 1.7 eV, 2.0 at 3.5 eV, 8.1 at 4.7 eV and 5.3 at 6.0 eV.", "Light of 589 nm lies above the direct gap, so the index there is the real part of a complex one, which we haven't tested and which can change fast with the wavelength. The mean index doesn't rise from 656 nm to 486, where it is 2.06 and 1.58, so it has no Abbe number.", "The mean indices, the absorption, its onsets and the efficiency are from n and k averaged over the three principal polarisations, whose permittivities are the eigenvalues of the complex tensor. The electronic permittivity is the mean of those eigenvalues in the static limit, and so needn't be the mean index squared. At 589 nm the three polarisations have indices of 0.35, 2.00 and 2.43, and coefficients 4πk/λ of 91, 2.7 and 2.4 per μm. The calculated state has less symmetry than the space group, so the principal polarisations aren't those that the space group singles out, and this spectrum is that of one domain. The onsets that are given for single polarisations are for linear ones, which needn't be these. Where the polarisations differ much, a real film or powder can be far from their mean, depending on its grains' size and orientation. For the first polarisation, ε₁ is negative, and a flat face would reflect 93% of the light, so the coefficient says how fast light dies away inside the crystal, and not how much of a beam is absorbed. No mean absorption is given at that wavelength, since at least one polarisation both absorbs and has a negative ε₁, with a reflectance of over 90%, so its coefficient is no fair measure of its absorption. Strong transitions at lower photon energies push at least one polarisation's ε₁ near or below zero there. Local fields and those transitions' lifetimes would move and weaken that resonance, so the values at this wavelength are only rough.", "Sunlight (AM1.5G) offers 34.2 mA/cm² above the band gap of 1.36 eV, of which a film 500 nm thick on a mirror, with no reflection at its front, absorbs 31.0 by direct transitions. With only the radiative loss of a perfect absorber with that gap, a film's efficiency would be 30.4%. That is as uncertain as the absorption near the edge.", "The shift exceeds the gap that it corrects, so the strength of the absorption near the edge is uncertain. Where that absorption is strong, the index is uncertain too, even at long wavelengths. In a magnet one shift for all transitions is crude, and those within an ion's own shell, which colour many such crystals, are missing. Its magnetic order, with its orbitals, has less symmetry than the given structure, and so adds to any difference between polarisations. Domains, or warmth, would average that part out.", "The order of its spins splits polarisations that the given structure makes alike, so the spread of the onsets is unsure, and the birefringence may owe something to that order.", "HSE06 can hold up moments and open a false gap in a compound of a 4d or 5d metal that is really a metal, as many ruthenates and molybdates are.", "The remaining notes are on the crystal's structure and ground state.", "In its magnetic order, a distortion strains the crystal by up to 0.3% and shifts atoms by up to 0.01 Å, which is averaged out in the structure that is given.", "Calculated moments can open a gap as narrow as this crystal's in one that is really a metal, as r²SCAN's do in TaSe₂, though a real gap may also be wider.", "The ground state leaves out spin–orbit coupling, which is strong on Rh, and can change or remove the moments, and with them the order and any gap."]}, "run_times": {"this_property": ["HSE06 single point with band energies (20 atoms, 18 k-points, bands at 8 k-points, spin-polarised): 80 s on 16 vCPUs (Intel Xeon).", "r²SCAN single point with independent-particle optics (20 atoms, 288 k-points, 203 bands, k·p interpolation between the k-points, spin-polarised): 6.5 min on 16 vCPUs (Intel Xeon).", "r²SCAN single point with independent-particle optics (20 atoms, 288 k-points, 1 k-point for the optics, 45 empty bands, spin-polarised): 6.3 min on 16 vCPUs (Intel Xeon).", "Together these used 3.8 vCPU-hours."]}}